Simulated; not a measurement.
{"formula": "Nb2FePtSn2", "space_group": "I-42d", "property": "Seebeck coefficient against doping and temperature", "of": {"carriers": "electrons"}, "method": {"name": "Boltzmann equation at a constant relaxation time, on r²SCAN's bands with spin–orbit coupling", "program": "The DFT code and BoltzTraP2 26.3.1", "known_error": "In our tests on 18 doped crystals with gaps under 1 eV in r²SCAN, it missed 76 measured coefficients by 24 μV/K in the median, and nine in ten by under 100."}, "notes": ["BoltzTraP2 interpolated the bands from 126 k-points that symmetry leaves distinct, and misses further points near the edges by about 2 meV.", "In an intermetallic compound of a transition metal, HSE06 can make the gap far too wide.", "Each mass is that of one parabolic band with as many electrons and the same conductivity or Seebeck coefficient. Those are of the electrons alone, and count the undoped crystal's own among them.", "The values without an axis are for grains of all orientations side by side.", "While one sign of carrier conducts, the coefficient depends on how the relaxation time changes with energy, and not on its length. The second set of values has scattering in proportion to the density of states, which in doped crystals missed measurements by more, nearly always falling short, and sometimes had the wrong sign.", "The highest power factor is sought among the dopings of 10¹⁷ to 10²¹ per cm³ that give the coefficient the carriers' own sign, and leave the Fermi level within 0.5 eV of the gap.", "Doping only moves the Fermi level in the static crystal's bands, which is crude at 10²¹ per cm³. Phonon drag and polarons are left out, and whether the crystal can be so doped or so heated isn't calculated.", "The remaining notes are on the crystal's structure and ground state.", "In an intermetallic compound, boride, carbide or silicide of a transition metal, the gap in r²SCAN can be too wide as well as too narrow."], "caution": "Some of these results are doubtful; see the notes after them.", "structure": {"cell": {"a": 6.118, "c": 12.12}, "sites": [["Nb", "8d", 0.2327, 0.25, 0.125], ["Fe", "4a", 0, 0, 0], ["Pt", "4b", 0, 0, 0.5], ["Sn", "8d", 0.7611, 0.25, 0.125]], "relaxed_in": "r²SCAN", "starting_structure": "a calculated one from the Open Quantum Materials Database"}, "values": {"net_doping_per_cm3": [1e+18, 1e+19, 1e+20, 1e+21], "seebeck_coefficient_microvolt_per_K": {"300 K": [-458, -264, -102, -21], "600 K": [-531, -356, -172, -53], "900 K": [-269, -362, -230, -90]}, "seebeck_coefficient_with_scattering_by_density_of_states_microvolt_per_K": {"300 K": [-396, -207, -57, 38], "600 K": [-482, -292, -110, 33], "900 K": [-384, -331, -157, 6]}, "seebeck_coefficient_by_axis_microvolt_per_K": {"a": {"300 K": [-457, -263, -101, -28], "600 K": [-525, -357, -175, -62], "900 K": [-209, -350, -236, -99]}, "c": {"300 K": [-459, -264, -102, -2], "600 K": [-544, -352, -167, -29], "900 K": [-433, -389, -217, -65]}}, "conductivity_over_relaxation_time_1e18_per_ohm_m_s": {"300 K": [0.086, 0.85, 7.7, 37], "600 K": [0.077, 0.72, 6.6, 33], "900 K": [0.33, 0.65, 5.0, 28]}, "conductivity_over_relaxation_time_by_axis_1e18_per_ohm_m_s": {"a": {"300 K": [0.087, 0.86, 7.7, 41], "600 K": [0.078, 0.72, 6.6, 36], "900 K": [0.36, 0.68, 5.1, 30]}, "c": {"300 K": [0.085, 0.85, 7.6, 29], "600 K": [0.075, 0.71, 6.5, 27], "900 K": [0.27, 0.6, 4.7, 23]}}, "undoped_seebeck_coefficient_microvolt_per_K": {"600 K": -391, "900 K": -237}, "undoped_seebeck_coefficient_with_scattering_by_density_of_states_microvolt_per_K": {"600 K": -581, "900 K": -388}, "undoped_seebeck_coefficient_by_axis_microvolt_per_K": {"a": {"600 K": -295, "900 K": -168}, "c": {"600 K": -646, "900 K": -434}}, "undoped_conductivity_over_relaxation_time_1e18_per_ohm_m_s": {"600 K": 0.021, "900 K": 0.31}, "undoped_conductivity_over_relaxation_time_by_axis_1e18_per_ohm_m_s": {"a": {"600 K": 0.022, "900 K": 0.34}, "c": {"600 K": 0.017, "900 K": 0.24}}, "undoped_carriers_of_each_sign_per_cm3": {"600 K": 2.3e+17, "900 K": 4.4e+18}, "fermi_level_above_the_conduction_band_bottom_eV": {"300 K": [-0.07, -0.01, 0.09, 0.32], "600 K": [-0.2, -0.08, 0.06, 0.29], "900 K": [-0.25, -0.18, 0.0, 0.25]}, "conductivity_mass_in_electron_masses": {"300 K": [0.33, 0.33, 0.37, 0.77], "600 K": [0.39, 0.39, 0.43, 0.84], "900 K": [0.52, 0.52, 0.57, 1.0]}, "seebeck_mass_in_electron_masses": {"300 K": [0.76, 0.76, 0.79, 0.7], "600 K": [0.79, 0.79, 0.81, 0.9], "900 K": [0.87, 0.87, 0.89, 1.1]}, "highest_power_factor_over_relaxation_time_1e10_W_per_m_K2_s": {"300 K": 8.2, "600 K": 20, "900 K": 30}, "doping_at_that_power_factor_per_cm3": {"300 K": 5e+19, "600 K": 1e+20, "900 K": 3e+20}, "seebeck_coefficient_at_that_power_factor_microvolt_per_K": {"300 K": -140, "600 K": -156, "900 K": -164}, "gap_of_these_bands_eV": 0.68}, "ground_state": {"method": "r²SCAN", "program": "dft", "energy_above_hull_meV_per_atom": 0, "magnetic_order": "none"}, "notes_on_the_results": {"notes": ["The undoped crystal's own electrons and holes change the coefficient by 10 μV/K or more up to 10¹⁸ per cm³ at 600 K and up to 10¹⁹ at 900 K, and the second set's often at heavier doping and lower temperature too. Those values hang on the gap, and on giving electrons and holes the same relaxation time. HSE06 gives these bands a gap of 1.08 eV.", "The bands have a gap of 0.68 eV, against a gap of 0.70 eV without spin–orbit coupling.", "Within 0.3 eV of their bottom, the conduction bands have minima at Γ (one valley) and at the zone-boundary point k = (0, 0, 1) (one valley, shared by 2 bands, 0.01 eV higher). Here k is in the reciprocal axes of the conventional cell. Valleys with a barrier of under 15 meV between them count as one.", "The undoped values hang on the gap, and the coefficient above all on the assumption that electrons and holes have the same relaxation time. At 300 K the gap is too wide for the sums to give them."]}, "run_times": {"this_property": ["r²SCAN+SOC single point with band energies, 4 runs (12 atoms, 75 k-points): from 15 s (bands at 6 k-points) to 60 s (bands at 101 k-points) on 16 vCPUs (AMD EPYC), summing to 2.1 min.", "BoltzTraP2, band interpolation and Boltzmann transport (12 atoms, 34 bands, 126 irreducible k-points): 26 s on 4 vCPUs (AMD EPYC).", "BoltzTraP2, band interpolation and search for valleys (12 atoms, 34 bands, 126 irreducible k-points): 20 s on 4 vCPUs (AMD EPYC).", "Together these used 37 vCPU-minutes."]}}